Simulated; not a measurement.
{"film": "amorphous In–Hf–Zn oxide (In:Hf:Zn = 3:1:2)", "defect": "a proton", "series": "Protons in whole cells of amorphous oxides, from film to film", "method": "Plane-wave PAW DFT in our DFT code, at the one k-point (¼, ¼, ¼) and at the film's own fixed lattice. r²SCAN found the structures, with the middle of a smooth cutoff at 330 eV in the searches and then at 540 eV. HSE06, DD-PBE0 and HISS are single points at those structures, at 510 eV. DD-PBE0 has 1/ε∞ = 0.251 of exact exchange, by the film's calculated ε∞, and HISS is a double range-separated hybrid. An even number of electrons was relaxed without spin, and then tested for a lower magnetic state in r²SCAN, but not in the hybrids. \"HSE06, relaxed\" has each structure converged again in HSE06. The search alone was at the k-point (½, ½, ½). A site is named by the metals about its O in the perfect film. The proton was relaxed from three starts on every O, and from more on the lower ones, with no anneal of the film. The hydride was relaxed in holes throughout the cell, and again about the lowest. A minimum or a hop wasn't kept if its atoms that move over 0.5 Å are 20 or more, and form a chain across the cell, and so join their own images. A glass can relax for good when it's disturbed. So at low or limiting minima the defect was undone and the film relaxed, and any gain of over 0.05 eV was added back there, and at each minimum that is nearer to that film than to the first. That test can miss a gain, so a low site may still owe some of its depth to one. It can also find a gain that a form hadn't taken, which puts that form too high. At −1, H was also searched throughout the cell as a hydroxyl beside two electrons that metals trap, mostly by drawing two metals together as the O between them made way, or by making room for a lone pair on any Sn, Sb or Ge. That search was at (¼, ¼, ¼), and passed over any form whose undoing left the glass itself lower. Each such form has its own correction for images. It had no hops, so how fast it arises is unknown. Hops between those minima were then tried in rounds, the likeliest to carry the flow first, by nudged elastic bands or from guessed saddles, and each saddle was converged and relaxed down both sides. It gets the lesser of their gains, and lies no lower than either. A converged elastic band also joins its own ends, at its top, and a low one that failed to was run longer, with twice the images. A band can step over a narrow saddle or a gain, or pass through a minimum or a hop that spans the cell, and so may join its ends too low. The search paired only minima whose O lie within 3.5 Å in the perfect film, and tried at most two hops between two O. But the film can shift two O together, so a last stage also allowed pairs whose O lie further apart, and any hop that was guessed to be low. It tried those that were likely to lower the way across, in up to six rounds. The long-range barrier is the top of the lowest way that was found from a site to its own periodic image, over the cell's lowest site, without the zero-point energy. The diffusivity D is that of one defect in equilibrium on the whole periodic network, as the mean of three axes. The search aims at the lowest way in any direction, so D is often that of one channel, which repeats from cell to cell. Rates are from harmonic transition-state theory with quantum modes and no thermal expansion, times Skodje and Truhlar's tunnelling factor for a parabolic barrier. A prefactor is one saddle's rate divided by exp(−barrier/kT), so it includes the zero-point energy, which the barrier leaves out. Every method's rate has r²SCAN's prefactor, in which any other mode within 15 cm⁻¹ of zero counts as 15. The modes are the whole cell's, at the search's settings. A site's share of the time includes its vibrations' free energy, and a rate from the lowest site counts only for that site's share. Only the sites and saddles that matter most were converged at 540 eV, and have their own hybrids and modes. The rest keep the search's energies, moved as those moved on average, though a hybrid can reorder them by a few tenths of an eV. A step's free energy is never taken as lower than that of either end. Where unconverged minima more than halved D in that way, the weightiest were converged too. A missed hop would make D too low, and a missed deeper site too high. A real film also has rarer and deeper sites than one cell, and other defects that trap, so fewer defects should move more slowly there. A formation energy has the Fermi level at the same method's conduction edge, with the atoms at rest, counts O from ½O₂ and H from ½H₂, and has Kumagai and Oba's correction for a charge's images, as the mean over the cell's converged structures at that charge. The level is the Fermi level at which the lowest forms that were found at the two charges tie, wherever they lie in the cell. It's counted from that edge, so one in the gap is negative. D at the edge is for the Fermi level at the conduction edge, if the proton freely becomes the cell's lowest hydride or, where that was searched, its lowest hydroxyl beside two trapped electrons, which are assumed not to move. It counts H's own three modes in each. A hydride can in fact hop, which may raise it by several decades where the (+1/−1) level is in the gap, while a lower form at −1 would lower it. A metal counts as bonded to O and to H within 2.65 and 2.45 Å for In, 2.75 and 2.45 Å for Hf and 2.5 and 2.25 Å for Zn. A bond to O is broken or made if it passes that by 0.15 Å on both sides.", "film's_making": "The film is modelled by 6 cubic and periodic cells of 145 atoms, with no surface and no hydrogen of their own. They're fully oxidised (In at +3, Hf at +4, Zn at +2), so no cation dopes them, and they have no carriers. A learned potential cooled each from a melt, at 30 K/ps from 1,900 to 700 K, at no pressure. Its cations began mixed at random, and cells so small can't show whether they would separate. 1 more of this film's cells was dropped for beginning to crystallise. r²SCAN relaxed the cells to zero pressure, though a cube keeps a shear stress, mostly of 1 to 2 GPa, and aged them: it put a vacancy (neutral, and +2) or a proton at each O, or a hydride beside each metal atom, relaxed, undid that and relaxed again, and kept forms that were over 0.04 eV lower with no O–O or metal–metal bond. A wider search can still find lower ones. A sputtered or ALD film isn't made so, and its structure may differ.", "known_errors": "The following tests are of the same methods in amorphous In–Ga–Zn oxides, and not in this film. In six cells of different compositions, r²SCAN's search went on with more starts at every O and about 70% more hops, but within its limits on which minima it pairs. That moved the barrier by at most 0.04 eV (3%), and D at 300 °C by at most 0.4 of a decade. An anneal by a learned potential, of 32 ps at up to 900 K, then led to a deeper site in two, by 0.12 and 0.18 eV (9 and 15% of the barrier, and about a decade in D), or in all six, by up to 0.5, if changes that span the cell count. In 14 cells the lowest site and the two weightiest saddles were converged again in a cell eight times as large, in r²SCAN at the lower cutoff and with no new search. The heights of 27 saddles moved by 0.12 eV (root mean square; 9% of the mean barrier), and by up to 0.3, while 1 didn't converge. None of those cells was of lowered density. Some of a site's depth in a hybrid may be a gain of the film's that r²SCAN lacks. The remaining tests were of single hops in such films. At the full cutoff and with opposite finite differences, 12 hops' r²SCAN prefactors moved by 0.08 of a decade (root mean square; 20%), but the harmonic approximation itself wasn't tested. At the same structures, 31 r²SCAN barriers differed in VASP by 0.05 eV (root mean square; 6%). Against the RPA at the same structures, 36 barriers of defects with H were on average 12% lower in r²SCAN, and 7 to 8% in HSE06 and DD-PBE0, while HISS's scattered by 12%. For 24 of bare vacancies, the root mean square difference was 5% in HSE06 and DD-PBE0, 10% in r²SCAN and 14% in HISS.", "lab_check": "Nothing that this method gives for defects in this film has been checked against measurements. Against six measured amorphous oxides with Sn or Mg, HSE06's gaps were on average 31% too narrow, and HISS's and DD-PBE0's 12 and 15% off (root mean squares). What follows is of the same method in oxides of In, Ga and Zn alone. For H⁺ in crystalline In₂O₃, HSE06's diffusivity at 450 °C was 6 times the measured one, within our bar of 30 times, but its activation energy was 44% (0.21 eV) too high, which misses our bar of 25%. In amorphous InGaZnO₄, HSE06's diffusivity (a geometric mean of eight cells) was off from four measured ones by a factor of 12 (from the logarithms' root mean square), within the bar of 30, being about 12 times too low at 100 °C and 19 times too high at 400. Its activation energy was 54% (0.44 eV) over the slope through those four, which misses the bar of 25%, and the other methods' were 46 to 68% over. The search was widened after the first comparison, in which HSE06 had a factor of 14 and 61%. The four are from one study, by way of a later paper's figure, of films rich in H whose ratio we took to be 1:1:1, and don't lie on one line: deuterium's slope up to 200 °C is 0.89 eV, and H's from 300 °C is 1.29. In crystalline ZnO, where we set no bar as measured slopes disagree, HSE06's diffusivity at 300 °C was about 85 times two measured ones, which traps may lower. Models of films' anneals and transistors' drift that were built on like calculations have missed their tests against measurements.", "cell": {"name": "cell 1", "atoms": "In30 Hf10 Zn20 O85", "side_Å": 12.2, "film's_density_g/cm³": 7.16, "defects_per_cm³": "6e+20"}, "search": "387 relaxations and 366 tried hops (6 of them in the last stage) gave 321 minima and 284 saddles that were kept. Of those, 7 sites and 21 tops were converged at 540 eV and kept, which in r²SCAN at 300 °C have 89% of the defect's time and 63% of the resistance. The main ones are given.", "lowest_sites": [{"site": "O 140 (In3Zn)", "hydrogen": [{"nearest_O_Å": 0.98, "next_O_Å": 1.79, "between_those_O_Å": 2.74, "nearest_O's_metals": "In at 2.18 Å (6 O), In at 2.21 Å (6 O)", "Bader_charge_e": 0.58}], "film's_change": {"furthest_move": "O by 1.58 Å", "move_over_0.5_Å": "3 O, 5 Zn and 2 In", "bonds_broken": "3 In–O and 6 Zn–O", "bonds_made": "3 In–O and 7 Zn–O"}, "over_the_lowest_eV": {"r²SCAN": 0.0, "HSE06": 0.0, "DD-PBE0": 0.0, "HISS": 0.0, "HSE06, relaxed": 0.0}, "share_of_the_defect's_time_in_r²SCAN": {"100 °C": "41%", "400 °C": "8%"}}, {"site": "O 64 (InZn3)", "hydrogen": [{"nearest_O_Å": 1.009, "next_O_Å": 1.6, "between_those_O_Å": 2.6, "nearest_O's_metals": "Zn at 2.10 Å (4 O), Zn at 2.17 Å (5 O), In at 2.22 Å (6 O)", "Bader_charge_e": 0.63}], "film's_change": {"furthest_move": "Zn by 0.82 Å", "move_over_0.5_Å": "2 Zn and 2 O", "bonds_broken": "1 In–O and 3 Zn–O", "bonds_made": "3 Zn–O"}, "over_the_lowest_eV": {"r²SCAN": 0.12, "HSE06": 0.19, "DD-PBE0": 0.2, "HISS": 0.27, "HSE06, relaxed": 0.18}, "share_of_the_defect's_time_in_r²SCAN": {"100 °C": "13%", "400 °C": "10%"}}, {"site": "O 102 (In3Zn2)", "hydrogen": [{"nearest_O_Å": 0.974, "next_O_Å": 2.0, "between_those_O_Å": 2.95, "nearest_O's_metals": "Zn at 2.10 Å (4 O), In at 2.25 Å (6 O), Zn at 2.32 Å (6 O), In at 2.46 Å (6 O)", "Bader_charge_e": 0.59}], "film's_change": {"furthest_move": "Zn by 1.41 Å", "move_over_0.5_Å": "3 Zn, 1 In and 3 O", "bonds_broken": "4 In–O and 4 Zn–O", "bonds_made": "2 In–O and 5 Zn–O"}, "over_the_lowest_eV": {"r²SCAN": 0.13, "HSE06": 0.1, "DD-PBE0": 0.11, "HISS": 0.08, "HSE06, relaxed": 0.06}, "share_of_the_defect's_time_in_r²SCAN": {"100 °C": "34%", "400 °C": "50%"}}], "lowest_way_across_in_r²SCAN": {"steps": 19, "sites": "O 106 (In2Zn), O 67 (InHfZn2), O 131 (In2HfZn), O 134 (In3Hf), O 135 (InHfZn), O 95 (In2Zn), O 140 (In3Zn), O 106 (In2Zn)"}, "limiting_steps": [{"step": "the proton moves to another O", "top": "a saddle", "sites": ["In2HfZn", "In2Zn2"], "H_moves_Å": 1.13, "film's_change": {"furthest_move": "O by 0.78 Å", "move_over_0.5_Å": "1 O and 2 Zn", "bonds_broken": "2 Zn–O", "bonds_made": "2 Zn–O"}, "hydrogen": [{"nearest_O_Å": 1.207, "next_O_Å": 1.25, "between_those_O_Å": 2.4, "nearest_O's_metals": "In at 2.06 Å (6 O), Zn at 2.06 Å (5 O), In at 2.23 Å (6 O)", "Bader_charge_e": 0.59}], "atoms_within_3.5_Å_of_the_moving_H_xyz": "H 0.00 0.00 0.00; O -0.62 0.86 -0.58; O 1.00 -0.70 0.27; In 1.29 0.43 -1.66; Zn -1.84 -0.35 -1.72; In -1.72 1.66 0.96; O -1.21 -2.25 -0.82; In 1.96 1.02 1.60; O 1.87 2.03 -0.31; O 0.13 1.76 2.35; O -0.12 -0.47 -2.94; Hf 1.05 -2.83 -0.16; O -3.04 -0.12 -0.01; Zn 0.60 -1.60 2.66; Zn -2.58 -1.82 0.69; O 0.10 -3.06 1.63", "imaginary_wavenumber_cm⁻¹": 975, "over_the_lowest_site_eV": {"r²SCAN": 1.3, "HSE06": 1.33, "DD-PBE0": 1.34, "HISS": 1.38, "HSE06, relaxed": 1.31}, "prefactor_from_r²SCAN's_lowest_site_THz": {"100 °C": 1900.0, "200 °C": 1000.0, "300 °C": 680.0, "400 °C": 510.0}, "share_of_the_network's_resistance_in_r²SCAN": {"100 °C": "18%", "400 °C": "7%"}}, {"step": "the proton moves to another O", "top": "a saddle", "sites": ["In2Zn2", "In2Zn2"], "H_moves_Å": 2.54, "film's_change": {"furthest_move": "In by 0.58 Å", "move_over_0.5_Å": "1 In, 1 Zn and 1 O", "bonds_broken": "4 Zn–O", "bonds_made": "1 In–O and 2 Zn–O"}, "hydrogen": [{"nearest_O_Å": 1.157, "next_O_Å": 1.32, "between_those_O_Å": 2.43, "nearest_O's_metals": "Zn at 2.11 Å (5 O), In at 2.14 Å (6 O), In at 2.20 Å (5 O)", "Bader_charge_e": 0.6}], "atoms_within_3.5_Å_of_the_moving_H_xyz": "H 0.00 0.00 0.00; O 0.29 -0.92 -0.63; O 0.11 0.91 0.95; In 2.02 -0.50 0.55; Zn -1.51 -1.83 -0.02; In 0.97 -0.06 -2.54; O 2.27 1.02 -1.23; Zn -1.99 1.20 -1.62; O -2.22 -0.92 -1.61; In -0.91 0.69 2.75; O -0.28 1.62 -2.51; O -2.15 -1.05 1.80; Zn 1.28 2.50 1.20; O 1.79 -1.67 2.30; O 2.72 1.10 1.75; O -0.48 -3.26 1.03", "imaginary_wavenumber_cm⁻¹": 824, "over_the_lowest_site_eV": {"r²SCAN": 1.36, "HSE06": 1.39, "DD-PBE0": 1.4, "HISS": 1.49, "HSE06, relaxed": 1.37}, "prefactor_from_r²SCAN's_lowest_site_THz": {"100 °C": 17000.0, "200 °C": 7900.0, "300 °C": 5000.0, "400 °C": 3700.0}, "share_of_the_network's_resistance_in_r²SCAN": {"100 °C": "14%", "400 °C": "7%"}}, {"step": "the proton turns on its O", "top": "a saddle", "sites": ["In3Hf"], "H_moves_Å": 2.6, "film's_change": {"furthest_move": "O by 1.05 Å", "move_over_0.5_Å": "1 O", "bonds_broken": "2 In–O", "bonds_made": "1 In–O"}, "hydrogen": [{"nearest_O_Å": 1.005, "next_O_Å": 1.65, "between_those_O_Å": 2.54, "nearest_O's_metals": "Hf at 2.22 Å (6 O), In at 2.35 Å (6 O)", "Bader_charge_e": 0.58}], "atoms_within_3.5_Å_of_the_moving_H_xyz": "H 0.00 0.00 0.00; O 0.45 -0.86 -0.24; O -1.39 0.88 -0.16; Hf -1.65 -1.27 -0.80; In 2.09 0.42 -1.33; In 1.73 0.17 1.96; O 1.71 1.95 0.48; Zn -1.81 0.14 1.95; O -0.17 1.02 2.47; In -0.39 2.66 1.15; O -2.25 -1.49 1.13; O 2.95 -0.67 0.41; O -0.95 -0.99 -2.76; O 0.89 1.85 -2.31; In -1.27 2.11 -1.93", "imaginary_wavenumber_cm⁻¹": 55, "over_the_lowest_site_eV": {"r²SCAN": 1.09, "HSE06": 1.06, "DD-PBE0": 1.07, "HISS": 1.07, "HSE06, relaxed": 1.05}, "prefactor_from_r²SCAN's_lowest_site_THz": {"100 °C": 22.0, "200 °C": 22.0, "300 °C": 21.0, "400 °C": 21.0}, "share_of_the_network's_resistance_in_r²SCAN": {"100 °C": "11%", "400 °C": "9%"}}, {"step": "the proton moves to another O", "top": "a saddle", "sites": ["In3Zn", "In2Zn"], "H_moves_Å": 2.51, "film's_change": {"furthest_move": "O by 0.75 Å", "move_over_0.5_Å": "1 O and 1 In", "bonds_broken": "2 In–O", "bonds_made": "2 In–O"}, "hydrogen": [{"nearest_O_Å": 1.209, "next_O_Å": 1.26, "between_those_O_Å": 2.47, "nearest_O's_metals": "Zn at 1.97 Å (4 O), In at 2.24 Å (5 O), In at 2.37 Å (6 O)", "Bader_charge_e": 0.58}], "atoms_within_3.5_Å_of_the_moving_H_xyz": "H 0.00 0.00 0.00; O -0.46 -1.01 -0.48; O 0.57 0.98 0.54; Zn -0.91 -1.25 1.41; In 0.94 1.42 -1.52; O 1.12 -1.47 1.78; O 2.05 -0.33 -1.61; In 1.67 -2.02 -0.26; Zn -0.63 1.86 1.89; In 2.15 0.40 2.10; O -2.44 1.85 1.15; In -1.86 -1.78 -2.05; O -0.36 3.00 -1.32", "imaginary_wavenumber_cm⁻¹": 1052, "over_the_lowest_site_eV": {"r²SCAN": 1.15, "HSE06": 1.17, "DD-PBE0": 1.18, "HISS": 1.22, "HSE06, relaxed": 1.17}, "prefactor_from_r²SCAN's_lowest_site_THz": {"100 °C": 900.0, "200 °C": 360.0, "300 °C": 210.0, "400 °C": 140.0}, "share_of_the_network's_resistance_in_r²SCAN": {"100 °C": "2%", "400 °C": "6%"}, "sets_the_barrier_in": ["r²SCAN"]}, {"step": "the proton moves to another O", "top": "a saddle", "sites": ["In2Zn", "InHfZn2"], "H_moves_Å": 1.11, "film's_change": {"furthest_move": "O by 1.08 Å", "move_over_0.5_Å": "2 O and 1 Zn", "bonds_broken": "1 In–O, 1 Hf–O and 1 Zn–O", "bonds_made": "3 Zn–O"}, "hydrogen": [{"nearest_O_Å": 1.224, "next_O_Å": 1.24, "between_those_O_Å": 2.4, "nearest_O's_metals": "Zn at 1.98 Å (4 O), In at 2.14 Å (6 O), In at 2.23 Å (6 O)", "Bader_charge_e": 0.6}], "atoms_within_3.5_Å_of_the_moving_H_xyz": "H 0.00 0.00 0.00; O -0.88 -0.68 -0.51; O 0.95 0.21 0.76; In 0.33 -1.93 0.88; Zn 1.01 2.24 0.42; Zn -2.42 -0.36 0.70; Zn 2.47 -0.19 -0.60; O -0.02 2.36 -1.33; O -1.33 -0.93 2.21; Zn 0.35 0.44 2.82; O 1.89 -2.14 -0.42; In -1.27 -1.13 -2.56; O -0.03 2.26 2.24; O -2.65 1.62 1.09; O 2.71 1.82 -0.66; In -2.22 2.25 -1.05; O -2.29 0.67 -2.55", "imaginary_wavenumber_cm⁻¹": 1029, "over_the_lowest_site_eV": {"r²SCAN": 1.07, "HSE06": 1.08, "DD-PBE0": 1.09, "HISS": 1.15, "HSE06, relaxed": 1.06}, "prefactor_from_r²SCAN's_lowest_site_THz": {"100 °C": 140.0, "200 °C": 64.0, "300 °C": 40.0, "400 °C": 29.0}, "share_of_the_network's_resistance_in_r²SCAN": {"100 °C": "0%", "400 °C": "0%"}, "sets_the_barrier_in": ["HISS"]}, {"step": "the proton turns on its O", "top": "a saddle", "sites": ["In2Zn"], "H_moves_Å": 1.11, "film's_change": {"furthest_move": "Zn by 1.01 Å", "move_over_0.5_Å": "2 Zn and 1 O", "bonds_broken": "3 Zn–O", "bonds_made": "1 Hf–O and 2 Zn–O"}, "hydrogen": [{"nearest_O_Å": 0.976, "next_O_Å": 2.16, "between_those_O_Å": 2.88, "nearest_O's_metals": "In at 2.16 Å (5 O), In at 2.24 Å (6 O)", "Bader_charge_e": 0.56}], "atoms_within_3.5_Å_of_the_moving_H_xyz": "H 0.00 0.00 0.00; O 0.74 0.63 -0.04; O -2.12 0.39 0.22; Zn -1.07 1.25 1.58; O -0.72 -1.76 -1.32; In 0.63 0.56 -2.20; Zn -1.89 -1.59 0.50; In 2.06 -0.33 1.49; O 0.92 -2.11 1.15; O 0.35 0.61 2.76; In 1.19 -2.69 -0.94; O 1.83 -1.09 -2.31; O -0.58 2.23 -2.16; In -2.64 1.42 -1.58", "imaginary_wavenumber_cm⁻¹": 95, "over_the_lowest_site_eV": {"r²SCAN": 1.21, "HSE06": 1.16, "DD-PBE0": 1.16, "HISS": 1.13, "HSE06, relaxed": 1.14}, "prefactor_from_r²SCAN's_lowest_site_THz": {"100 °C": 74.0, "200 °C": 84.0, "300 °C": 90.0, "400 °C": 94.0}, "share_of_the_network's_resistance_in_r²SCAN": {"100 °C": "0%", "400 °C": "0%"}, "sets_the_barrier_in": ["HSE06", "DD-PBE0", "HSE06, relaxed"]}], "long-range_barrier_eV": {"r²SCAN": 1.15, "HSE06": 1.16, "DD-PBE0": 1.16, "HISS": 1.15, "HSE06, relaxed": 1.14}, "its_range_across_methods": {"eV": 0.02, "percent_of_their_mean": 2}, "that_barrier_plus_the_lowest_site's_formation_energy_eV": {"r²SCAN": 0.25, "HSE06": 0.37, "DD-PBE0": 0.69, "HISS": 0.68, "HSE06, relaxed": 0.4}, "level_(+1/−1)_between_the_lowest_forms,_with_H⁻_alone_at_−1,_from_the_conduction_edge_eV": {"r²SCAN": 0.63, "HSE06": 0.46, "DD-PBE0": 0.13, "HISS": 0.02, "HSE06, relaxed": 0.42}, "that_level_with_the_lower_of_H⁻_and_a_hydroxyl_beside_two_trapped_electrons_eV": {"r²SCAN": 0.3, "HSE06": 0.07, "DD-PBE0": -0.26, "HISS": -0.34, "HSE06, relaxed": 0.03}, "methods_agree_on_that_one's_sign": false, "diffusivity": {"100 °C": {"log10_of_D_in_cm²/s": {"r²SCAN": -16.6, "HSE06": -17.0, "DD-PBE0": -17.1}, "range_in_decades": 0.6, "log10_of_D_at_the_edge": {"r²SCAN": -16.6, "HSE06": -17.0, "DD-PBE0": -23.6, "HISS": -25.8}, "proton's_over_deuteron's_in_r²SCAN": 2.1}, "200 °C": {"log10_of_D_in_cm²/s": {"r²SCAN": -13.5, "HSE06": -13.8, "DD-PBE0": -13.8, "HISS": -14.2, "HSE06, relaxed": -14.0}, "range_in_decades": 0.8, "log10_of_D_at_the_edge": {"r²SCAN": -13.5, "HSE06": -13.8, "DD-PBE0": -18.6, "HISS": -20.6, "HSE06, relaxed": -14.0}, "proton's_over_deuteron's_in_r²SCAN": 1.9}, "300 °C": {"log10_of_D_in_cm²/s": {"r²SCAN": -11.5, "DD-PBE0": -11.8, "HISS": -12.3}, "range_in_decades": 0.8, "log10_of_D_at_the_edge": {"r²SCAN": -11.5}, "proton's_over_deuteron's_in_r²SCAN": 1.7}, "400 °C": {"log10_of_D_in_cm²/s": {"r²SCAN": -10.1, "HSE06": -10.3, "DD-PBE0": -10.3, "HISS": -10.8, "HSE06, relaxed": -10.4}, "range_in_decades": 0.7, "log10_of_D_at_the_edge": {"r²SCAN": -10.1, "HSE06": -10.3, "DD-PBE0": -13.1, "HISS": -14.7, "HSE06, relaxed": -10.4}, "proton's_over_deuteron's_in_r²SCAN": 1.6}}, "Arrhenius_fit_of_D": {"activation_energy_eV": {"r²SCAN": 1.08, "HSE06": 1.11, "DD-PBE0": 1.12, "HISS": 1.06, "HSE06, relaxed": 1.13}, "log10_of_D0_in_cm²/s": {"r²SCAN": -1.9, "HSE06": -1.9, "DD-PBE0": -1.9, "HISS": -2.9, "HSE06, relaxed": -2.0}}, "notes": ["The defect was undone at 55 minima of charge +1, and the film gained under 0.05 eV at each."], "run_times": ["rough r²SCAN relaxations of a search, in our DFT code, 61 runs (145 atoms): 35 to 448 s each on 4 vCPUs (AMD EPYC, AMD EPYC 9755, Intel Xeon).", "rough r²SCAN searches for saddles, from guesses or nudged elastic bands, with their descents, in our DFT code, 365 runs (146 atoms): 84 to 2,516 s each on 4 vCPUs (AMD EPYC, AMD EPYC 9755, Intel Xeon).", "rough r²SCAN nudged elastic bands with twice the images, and their saddles and descents, in our DFT code, 3 runs (146 atoms): 1,003 to 1,257 s each on 8 vCPUs (AMD EPYC 9755).", "r²SCAN relaxation and single point, in our DFT code, 7 runs (146 atoms): 226 to 376 s each on 8 vCPUs (AMD EPYC, AMD EPYC 9755, Intel Xeon).", "single points in HSE06, DD-PBE0, HISS, with the search for lower states, in our DFT code, 28 runs (146 atoms): 41 to 94 s each on one H100.", "HSE06 relaxation and single point, in our DFT code, 7 runs (146 atoms): 22 to 34 s each on one H100.", "the whole cell's rough r²SCAN force constants, by finite differences, in our DFT code, 28 runs (146 atoms): 101 to 202 s each on one H100.", "r²SCAN saddle search and single point, in our DFT code, 21 runs (146 atoms): 261 to 1,043 s each on 8 vCPUs (AMD EPYC, AMD EPYC 9755, Intel Xeon).", "HSE06 saddle search and single point, in our DFT code, 21 runs (146 atoms): 27 to 65 s each on one H100.", "the molecule H₂ in each method, in our DFT code (2 atoms): 128 s on 8 vCPUs (AMD EPYC)."]}